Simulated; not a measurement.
{"material": "amorphous Sn₀.₈Hf₀.₂O₂ on 4H-SiC", "family": "amorphous insulators on GaN and silicon carbide", "design": {"channel": "4H-SiC", "host": "Sn", "guest": "Hf", "share": 0.2, "nitrogen": 0}, "what": "one periodic stack of amorphous Sn₀.₈Hf₀.₂O₂ and 4H-SiC(0001), with two interfaces", "formula": "Hf7Sn28C120H24O82Si120", "method": "Quenched from the melt with the learned potential PET-MAD, and partly relaxed in r²SCAN with the channel's inner planes held. The barriers use this stack's line-up, HSE06 edges for the channel, and dielectric-dependent PBE0 edges for the vibrating glass. The channel is two mirrored halves, whose backs are capped with hydrogen and face each other across a gap.", "check_against_measurements": {"summary": "Barriers for holes were compared with 18 photoemission values from three groups, mostly of simple oxides on GaN. A change of insulator within one group's values was 0.63 eV off, against 1.03 eV for predicting no change, but among the metal oxides alone it was hardly better than predicting no change. Barriers for electrons failed the same check (1.6 eV off, no better than no change), and oxynitrides, the interface's own dipole and the other properties are unchecked.", "properties": {"barrier for holes": {"bar": "missed, with an error in a change of 0.63 eV, where 0.5 was allowed and predicting no change gives 1.03", "least_change_taken_as_resolved": "0.65 eV"}}, "failed": {"barrier for electrons": "an error in a change of 1.63 eV, against a bar of 0.50 and 1.60 for predicting no change"}}, "known_limit": "Against 12 measured cases on GaN and SiC, ten of this method's conduction edges were within about 0.8 eV, as often high as low. MgO's was about 3 eV too low, and that of an oxide of Al and Ti 1.5 eV too high. So a change in the barrier for electrons between insulators was no better than predicting none.", "caveats": ["By our own rule, a cell is partly crystallised if its cations' strongest Bragg peak is over half a perfect crystal's. Glassy ones have 0.15 to 0.4 of it, and some lie between.", "The hybrid's gaps of these glasses can miss those of real films by about 2 eV either way. Silica's is 9.9 eV against a measured 8.9 (Afanas'ev and Stesmans, 2000), and MgO's barriers on GaN are 2.3 eV for holes and 0.1 for electrons, against a measured 1.2 and 2.8 (Supardan and colleagues, 2019)."], "quench_ps": 13.8, "partly_crystallised": false, "strongest_bragg_peak_of_the_cations": 0.231, "barriers_ev": {"electrons": -1.799, "holes": 2.262}, "r2scan_gap_at_one_k_point_ev": 1.226, "largest_force_left_ev_angstrom": 0.056, "structure_from_learned_potential": {"lattice_angstrom": [[9.228, 5.328, 0.0], [-9.228, 5.328, 0.0], [0.0, 0.0, 45.938]], "sites_fractional": [["Si", 0.9977, 0.5031, 0.5964], ["Si", 0.1647, 0.8367, 0.597], ["Si", 0.9979, 0.0006, 0.5961], ["Si", 0.1641, 0.3381, 0.5966], ["Si", 0.3332, 0.6691, 0.5957], ["Si", 0.3349, 0.1692, 0.5979], ["Si", 0.4959, 0.4979, 0.597], ["Si", 0.6646, 0.8369, 0.596], ["Si", 0.4992, 0.0025, 0.5966], ["Si", 0.6645, 0.3375, 0.5978], ["Si", 0.8335, 0.6709, 0.5976], ["Si", 0.8319, 0.1706, 0.5956], ["C", 0.1665, 0.6695, 0.5832], ["C", 0.3326, 0.0024, 0.5831], ["C", 0.1659, 0.1697, 0.5842], ["C", 0.3319, 0.5013, 0.5828], ["C", 0.4988, 0.8352, 0.5822], ["C", 0.4987, 0.3351, 0.5827], ["C", 0.6634, 0.6677, 0.584], ["C", 0.8321, 0.0027, 0.5827], ["C", 0.666, 0.1706, 0.5832], ["C", 0.8314, 0.5031, 0.5832], ["C", 0.9989, 0.8361, 0.5823], ["C", 0.9983, 0.3356, 0.5824], ["Si", 0.1666, 0.6674, 0.542], ["Si", 0.3331, 0.0005, 0.5422], ["Si", 0.1668, 0.1671, 0.5424], ["Si", 0.3331, 0.5, 0.5417], ["Si", 0.4996, 0.8336, 0.5415], ["Si", 0.4999, 0.3335, 0.542], ["Si", 0.666, 0.6664, 0.5423], ["Si", 0.8331, 0.0003, 0.5416], ["Si", 0.6664, 0.1677, 0.5421], ["Si", 0.8327, 0.5005, 0.5422], ["Si", 0.9999, 0.8336, 0.5418], ["Si", 0.9996, 0.3336, 0.5416], ["C", 0.1667, 0.5, 0.5281], ["C", 0.3333, 0.8333, 0.5281], ["C", 0.1667, 1.0, 0.5281], ["C", 0.3333, 0.3333, 0.5281], ["C", 0.5, 0.6667, 0.5281], ["C", 0.5, 0.1667, 0.5281], ["C", 0.6667, 0.5, 0.5281], ["C", 0.8333, 0.8333, 0.5281], ["C", 0.6667, 1.0, 0.5281], ["C", 0.8333, 0.3333, 0.5281], ["C", 0.0, 0.6667, 0.5281], ["C", 0.0, 0.1667, 0.5281], ["Si", 0.1667, 0.5, 0.4869], ["Si", 0.3333, 0.8333, 0.4869], ["Si", 0.1667, 1.0, 0.4869], ["Si", 0.3333, 0.3333, 0.4869], ["Si", 0.5, 0.6667, 0.4869], ["Si", 0.5, 0.1667, 0.4869], ["Si", 0.6667, 0.5, 0.4869], ["Si", 0.8333, 0.8333, 0.4869], ["Si", 0.6667, 1.0, 0.4869], ["Si", 0.8333, 0.3333, 0.4869], ["Si", 0.0, 0.6667, 0.4869], ["Si", 0.0, 0.1667, 0.4869], ["C", 0.1667, 0.6667, 0.4732], ["C", 0.3333, 0.0, 0.4732], ["C", 0.1667, 0.1667, 0.4732], ["C", 0.3333, 0.5, 0.4732], ["C", 0.5, 0.8333, 0.4732], ["C", 0.5, 0.3333, 0.4732], ["C", 0.6667, 0.6667, 0.4732], ["C", 0.8333, 0.0, 0.4732], ["C", 0.6667, 0.1667, 0.4732], ["C", 0.8333, 0.5, 0.4732], ["C", 0.0, 0.8333, 0.4732], ["C", 0.0, 0.3333, 0.4732], ["Si", 0.1667, 0.6667, 0.4321], ["Si", 0.3333, 0.0, 0.4321], ["Si", 0.1667, 0.1667, 0.4321], ["Si", 0.3333, 0.5, 0.4321], ["Si", 0.5, 0.8333, 0.4321], ["Si", 0.5, 0.3333, 0.4321], ["Si", 0.6667, 0.6667, 0.4321], ["Si", 0.8333, 0.0, 0.4321], ["Si", 0.6667, 0.1667, 0.4321], ["Si", 0.8333, 0.5, 0.4321], ["Si", 0.0, 0.8333, 0.4321], ["Si", 0.0, 0.3333, 0.4321], ["C", 1.0, 0.5, 0.4185], ["C", 0.1667, 0.8333, 0.4185], ["C", 0.0, 0.0, 0.4185], ["C", 0.1667, 0.3333, 0.4185], ["C", 0.3333, 0.6667, 0.4185], ["C", 0.3333, 0.1667, 0.4185], ["C", 0.5, 0.5, 0.4185], ["C", 0.6667, 0.8333, 0.4185], ["C", 0.5, 1.0, 0.4185], ["C", 0.6667, 0.3333, 0.4185], ["C", 0.8333, 0.6667, 0.4185], ["C", 0.8333, 0.1667, 0.4185], ["Si", 1.0, 0.5, 0.3773], ["Si", 0.1667, 0.8333, 0.3773], ["Si", 0.0, 0.0, 0.3773], ["Si", 0.1667, 0.3333, 0.3773], ["Si", 0.3333, 0.6667, 0.3773], ["Si", 0.3333, 0.1667, 0.3773], ["Si", 0.5, 0.5, 0.3773], ["Si", 0.6667, 0.8333, 0.3773], ["Si", 0.5, 1.0, 0.3773], ["Si", 0.6667, 0.3333, 0.3773], ["Si", 0.8333, 0.6667, 0.3773], ["Si", 0.8333, 0.1667, 0.3773], ["C", 0.1667, 0.6667, 0.3636], ["C", 0.3333, 0.0, 0.3636], ["C", 0.1667, 0.1667, 0.3636], ["C", 0.3333, 0.5, 0.3636], ["C", 0.5, 0.8333, 0.3636], ["C", 0.5, 0.3333, 0.3636], ["C", 0.6667, 0.6667, 0.3636], ["C", 0.8333, 0.0, 0.3636], ["C", 0.6667, 0.1667, 0.3636], ["C", 0.8333, 0.5, 0.3636], ["C", 0.0, 0.8333, 0.3636], ["C", 0.0, 0.3333, 0.3636], ["H", 0.1667, 0.6667, 0.3403], ["H", 0.3333, 0.0, 0.3403], ["H", 0.1667, 0.1667, 0.3403], ["H", 0.3333, 0.5, 0.3403], ["H", 0.5, 0.8333, 0.3403], ["H", 0.5, 0.3333, 0.3403], ["H", 0.6667, 0.6667, 0.3403], ["H", 0.8333, 0.0, 0.3403], ["H", 0.6667, 0.1667, 0.3403], ["H", 0.8333, 0.5, 0.3403], ["H", 0.0, 0.8333, 0.3403], ["H", 0.0, 0.3333, 0.3403], ["Si", 0.0025, 0.5039, 0.0002], ["Si", 0.1683, 0.8345, 0.9997], ["Si", 0.002, 0.0012, 0.9972], ["Si", 0.1668, 0.3371, 0.9992], ["Si", 0.3345, 0.6715, 0.0005], ["Si", 0.3347, 0.1712, 0.9987], ["Si", 0.5018, 0.5032, 0.0012], ["Si", 0.6663, 0.8358, 0.9999], ["Si", 0.5033, 0.0028, 0.9991], ["Si", 0.6661, 0.3346, 0.0003], ["Si", 0.8339, 0.6701, 0.0008], ["Si", 0.8366, 0.1727, 0.9999], ["C", 0.1676, 0.6692, 0.0144], ["C", 0.3354, 0.0033, 0.0126], ["C", 0.1665, 0.1684, 0.0125], ["C", 0.3347, 0.503, 0.0135], ["C", 0.5013, 0.8369, 0.014], ["C", 0.5008, 0.3359, 0.0141], ["C", 0.6677, 0.6699, 0.0143], ["C", 0.8358, 0.0036, 0.0122], ["C", 0.6685, 0.1694, 0.0137], ["C", 0.8334, 0.5022, 0.0134], ["C", 0.0016, 0.8362, 0.0134], ["C", 0.0012, 0.3367, 0.0141], ["Si", 0.1668, 0.6671, 0.0549], ["Si", 0.3337, 0.0006, 0.0541], ["Si", 0.1662, 0.1665, 0.0539], ["Si", 0.3333, 0.5002, 0.0546], ["Si", 0.5002, 0.8342, 0.0547], ["Si", 0.4999, 0.3334, 0.0548], ["Si", 0.6668, 0.6673, 0.055], ["Si", 0.8343, 0.0009, 0.054], ["Si", 0.6669, 0.1669, 0.0546], ["Si", 0.8333, 0.5003, 0.0546], ["Si", 0.0005, 0.8343, 0.0544], ["Si", 0.0002, 0.3337, 0.0547], ["C", 0.1667, 0.5, 0.0684], ["C", 0.3333, 0.8333, 0.0684], ["C", 0.1667, 1.0, 0.0684], ["C", 0.3333, 0.3333, 0.0684], ["C", 0.5, 0.6667, 0.0684], ["C", 0.5, 0.1667, 0.0684], ["C", 0.6667, 0.5, 0.0684], ["C", 0.8333, 0.8333, 0.0684], ["C", 0.6667, 1.0, 0.0684], ["C", 0.8333, 0.3333, 0.0684], ["C", 0.0, 0.6667, 0.0684], ["C", 0.0, 0.1667, 0.0684], ["Si", 0.1667, 0.5, 0.1096], ["Si", 0.3333, 0.8333, 0.1096], ["Si", 0.1667, 1.0, 0.1096], ["Si", 0.3333, 0.3333, 0.1096], ["Si", 0.5, 0.6667, 0.1096], ["Si", 0.5, 0.1667, 0.1096], ["Si", 0.6667, 0.5, 0.1096], ["Si", 0.8333, 0.8333, 0.1096], ["Si", 0.6667, 1.0, 0.1096], ["Si", 0.8333, 0.3333, 0.1096], ["Si", 0.0, 0.6667, 0.1096], ["Si", 0.0, 0.1667, 0.1096], ["C", 0.1667, 0.6667, 0.1233], ["C", 0.3333, 0.0, 0.1233], ["C", 0.1667, 0.1667, 0.1233], ["C", 0.3333, 0.5, 0.1233], ["C", 0.5, 0.8333, 0.1233], ["C", 0.5, 0.3333, 0.1233], ["C", 0.6667, 0.6667, 0.1233], ["C", 0.8333, 0.0, 0.1233], ["C", 0.6667, 0.1667, 0.1233], ["C", 0.8333, 0.5, 0.1233], ["C", 0.0, 0.8333, 0.1233], ["C", 0.0, 0.3333, 0.1233], ["Si", 0.1667, 0.6667, 0.1644], ["Si", 0.3333, 0.0, 0.1644], ["Si", 0.1667, 0.1667, 0.1644], ["Si", 0.3333, 0.5, 0.1644], ["Si", 0.5, 0.8333, 0.1644], ["Si", 0.5, 0.3333, 0.1644], ["Si", 0.6667, 0.6667, 0.1644], ["Si", 0.8333, 0.0, 0.1644], ["Si", 0.6667, 0.1667, 0.1644], ["Si", 0.8333, 0.5, 0.1644], ["Si", 0.0, 0.8333, 0.1644], ["Si", 0.0, 0.3333, 0.1644], ["C", 1.0, 0.5, 0.178], ["C", 0.1667, 0.8333, 0.178], ["C", 0.0, 0.0, 0.178], ["C", 0.1667, 0.3333, 0.178], ["C", 0.3333, 0.6667, 0.178], ["C", 0.3333, 0.1667, 0.178], ["C", 0.5, 0.5, 0.178], ["C", 0.6667, 0.8333, 0.178], ["C", 0.5, 1.0, 0.178], ["C", 0.6667, 0.3333, 0.178], ["C", 0.8333, 0.6667, 0.178], ["C", 0.8333, 0.1667, 0.178], ["Si", 1.0, 0.5, 0.2192], ["Si", 0.1667, 0.8333, 0.2192], ["Si", 0.0, 0.0, 0.2192], ["Si", 0.1667, 0.3333, 0.2192], ["Si", 0.3333, 0.6667, 0.2192], ["Si", 0.3333, 0.1667, 0.2192], ["Si", 0.5, 0.5, 0.2192], ["Si", 0.6667, 0.8333, 0.2192], ["Si", 0.5, 1.0, 0.2192], ["Si", 0.6667, 0.3333, 0.2192], ["Si", 0.8333, 0.6667, 0.2192], ["Si", 0.8333, 0.1667, 0.2192], ["C", 0.1667, 0.6667, 0.233], ["C", 0.3333, 0.0, 0.233], ["C", 0.1667, 0.1667, 0.233], ["C", 0.3333, 0.5, 0.233], ["C", 0.5, 0.8333, 0.233], ["C", 0.5, 0.3333, 0.233], ["C", 0.6667, 0.6667, 0.233], ["C", 0.8333, 0.0, 0.233], ["C", 0.6667, 0.1667, 0.233], ["C", 0.8333, 0.5, 0.233], ["C", 0.0, 0.8333, 0.233], ["C", 0.0, 0.3333, 0.233], ["H", 0.1667, 0.6667, 0.2563], ["H", 0.3333, 0.0, 0.2563], ["H", 0.1667, 0.1667, 0.2563], ["H", 0.3333, 0.5, 0.2563], ["H", 0.5, 0.8333, 0.2563], ["H", 0.5, 0.3333, 0.2563], ["H", 0.6667, 0.6667, 0.2563], ["H", 0.8333, 0.0, 0.2563], ["H", 0.6667, 0.1667, 0.2563], ["H", 0.8333, 0.5, 0.2563], ["H", 0.0, 0.8333, 0.2563], ["H", 0.0, 0.3333, 0.2563], ["Sn", 0.4971, 0.3183, 0.6597], ["O", 0.1612, 0.1305, 0.7947], ["O", 0.6646, 0.5154, 0.9173], ["O", 0.8771, 0.4036, 0.6885], ["Sn", 0.6653, 0.6862, 0.9382], ["O", 0.7556, 0.0145, 0.7682], ["O", 0.3426, 0.0345, 0.7825], ["Sn", 0.0272, 0.3775, 0.9382], ["Sn", 0.9761, 0.0443, 0.7697], ["O", 0.9496, 0.6952, 0.6902], ["O", 0.3432, 0.1875, 0.9636], ["O", 0.3202, 0.3339, 0.6822], ["O", 0.842, 0.1739, 0.6323], ["O", 0.5052, 0.9986, 0.6315], ["O", 0.5666, 0.3107, 0.7543], ["O", 0.4849, 0.6494, 0.9163], ["Sn", 0.8307, 0.0075, 0.6585], ["O", 0.4938, 0.0744, 0.8638], ["O", 0.8449, 0.8293, 0.9162], ["O", 0.5176, 0.0061, 0.9638], ["O", 0.9604, 0.511, 0.8555], ["O", 0.9835, 0.9912, 0.6323], ["O", 0.3416, 0.175, 0.633], ["O", 0.6882, 0.6084, 0.7452], ["O", 0.0166, 0.1613, 0.7346], ["O", 0.8204, 0.1923, 0.8518], ["Sn", 0.4129, 0.0687, 0.8236], ["O", 0.0028, 0.5083, 0.965], ["Sn", 0.8842, 0.664, 0.7649], ["O", 0.2685, 0.125, 0.7328], ["O", 0.6054, 0.9213, 0.8324], ["O", 0.0829, 0.7213, 0.7833], ["O", 0.1604, 0.3445, 0.9643], ["Sn", 0.7717, 0.0957, 0.809], ["Sn", 0.1498, 0.1708, 0.7041], ["O", 0.6631, 0.9757, 0.6848], ["Sn", 0.0756, 0.6829, 0.8269], ["O", 0.0068, 0.8106, 0.8393], ["Sn", 0.0105, 0.808, 0.9385], ["O", 0.5167, 0.1885, 0.9163], ["O", 0.3485, 0.6691, 0.6318], ["Hf", 0.2894, 0.8341, 0.7677], ["O", 0.9479, 0.8627, 0.7529], ["Hf", 0.3262, 0.9929, 0.7047], ["O", 0.4091, 0.661, 0.865], ["O", 0.7335, 0.1973, 0.7271], ["O", 0.9518, 0.0313, 0.8673], ["Hf", 0.0317, 0.3678, 0.8412], ["O", 0.6593, 0.8284, 0.9647], ["O", 0.6527, 0.3224, 0.9644], ["Hf", 0.3344, 0.055, 0.894], ["Hf", 0.6745, 0.6775, 0.7021], ["Sn", 0.9795, 0.0424, 0.9096], ["O", 0.002, 0.9847, 0.9616], ["Sn", 0.5118, 0.6201, 0.7649], ["O", 0.5853, 0.7642, 0.7307], ["Sn", 0.4922, 0.3418, 0.938], ["O", 0.6348, 0.1827, 0.8095], ["O", 0.9959, 0.4999, 0.6314], ["O", 0.8417, 0.1914, 0.9637], ["O", 0.4548, 0.2831, 0.8129], ["O", 0.3984, 0.7322, 0.7773], ["Hf", 0.6859, 0.3472, 0.7202], ["O", 0.4759, 0.4793, 0.6331], ["Sn", 0.6695, 0.1632, 0.9384], ["Sn", 0.9801, 0.3527, 0.6594], ["O", 0.8271, 0.5566, 0.8029], ["O", 0.8299, 0.6773, 0.9648], ["Sn", 0.0638, 0.017, 0.8351], ["O", 0.1598, 0.506, 0.6833], ["O", 0.3316, 0.8765, 0.906], ["O", 0.9623, 0.2764, 0.8029], ["O", 0.6649, 0.857, 0.632], ["O", 0.1563, 0.8381, 0.632], ["Sn", 0.4888, 0.8456, 0.6585], ["O", 0.1905, 0.3476, 0.8566], ["O", 0.9946, 0.183, 0.6777], ["O", 0.5015, 0.6688, 0.6778], ["O", 0.1782, 0.5653, 0.8224], ["O", 0.9909, 0.6631, 0.9094], ["O", 0.1955, 0.5286, 0.9112], ["O", 0.6667, 0.4151, 0.862], ["O", 0.6565, 0.3399, 0.6329], ["Sn", 0.6518, 0.0296, 0.8703], ["O", 0.4513, 0.9668, 0.737], ["Sn", 0.3656, 0.2393, 0.77], ["O", 0.6256, 0.4757, 0.69], ["Sn", 0.3255, 0.501, 0.6601], ["O", 0.8909, 0.9859, 0.8103], ["O", 0.3311, 0.6746, 0.9657], ["Sn", 0.6673, 0.3854, 0.8201], ["O", 0.5162, 0.508, 0.965], ["O", 0.1667, 0.8273, 0.9643], ["O", 0.2618, 0.0686, 0.8523], ["O", 0.1844, 0.7703, 0.729], ["O", 0.3581, 0.3172, 0.9043], ["Hf", 0.6458, 0.9931, 0.7307], ["Sn", 0.3514, 0.7273, 0.9254], ["O", 0.8325, 0.3404, 0.9153], ["Sn", 0.0428, 0.5926, 0.7058], ["O", 0.3118, 0.8424, 0.8209], ["Sn", 0.3285, 0.4729, 0.887], ["O", 0.1543, 0.0016, 0.684], ["O", 0.4999, 0.1862, 0.6915], ["O", 0.0207, 0.2374, 0.91], ["O", 0.8367, 0.8513, 0.6814], ["O", 0.3601, 0.4181, 0.7577], ["O", 0.1601, 0.3595, 0.6325], ["O", 0.1368, 0.9883, 0.912], ["O", 0.8874, 0.5172, 0.7383], ["Sn", 0.8237, 0.4983, 0.8914], ["O", 0.5385, 0.6323, 0.8075], ["Sn", 0.0029, 0.8304, 0.658], ["Sn", 0.4105, 0.7067, 0.8233], ["O", 0.6723, 0.0099, 0.9115], ["O", 0.8382, 0.6861, 0.6323], ["O", 0.3362, 0.8494, 0.6806]]}, "structure_after_r2scan": {"lattice_angstrom": [[9.228, 5.328, 0.0], [-9.228, 5.328, 0.0], [0.0, 0.0, 45.938]], "sites_fractional": [["Si", 0.9977, 0.5, 0.5966], ["Si", 0.1649, 0.8331, 0.5969], ["Si", 0.998, 0.9973, 0.596], ["Si", 0.164, 0.3345, 0.5963], ["Si", 0.333, 0.6654, 0.5956], ["Si", 0.3343, 0.1656, 0.5977], ["Si", 0.496, 0.4945, 0.5968], ["Si", 0.6645, 0.8336, 0.5957], ["Si", 0.4989, 0.9992, 0.5968], ["Si", 0.6648, 0.3338, 0.5976], ["Si", 0.8329, 0.6672, 0.5973], ["Si", 0.8317, 0.1669, 0.5956], ["C", 0.1665, 0.6663, 0.5833], ["C", 0.3325, 0.9994, 0.5833], ["C", 0.1656, 0.1666, 0.5843], ["C", 0.3319, 0.4983, 0.5829], ["C", 0.4985, 0.8323, 0.5825], ["C", 0.4987, 0.332, 0.5828], ["C", 0.6633, 0.6647, 0.5841], ["C", 0.8323, 0.9997, 0.5829], ["C", 0.6658, 0.1672, 0.5834], ["C", 0.8316, 0.5001, 0.5833], ["C", 0.9989, 0.8331, 0.5824], ["C", 0.998, 0.3326, 0.5826], ["Si", 0.1666, 0.6668, 0.542], ["Si", 0.3332, 1.0, 0.5422], ["Si", 0.1667, 0.1666, 0.5423], ["Si", 0.3331, 0.4995, 0.5417], ["Si", 0.4994, 0.833, 0.5416], ["Si", 0.5, 0.333, 0.542], ["Si", 0.6658, 0.6658, 0.5422], ["Si", 0.8331, 0.9999, 0.5416], ["Si", 0.6664, 0.1671, 0.542], ["Si", 0.8328, 0.5, 0.5422], ["Si", 0.9999, 0.8332, 0.5417], ["Si", 0.9995, 0.3332, 0.5416], ["C", 0.1667, 0.5, 0.5281], ["C", 0.3333, 0.8333, 0.5281], ["C", 0.1667, 1.0, 0.5281], ["C", 0.3333, 0.3333, 0.5281], ["C", 0.5, 0.6667, 0.5281], ["C", 0.5, 0.1667, 0.5281], ["C", 0.6667, 0.5, 0.5281], ["C", 0.8333, 0.8333, 0.5281], ["C", 0.6667, 1.0, 0.5281], ["C", 0.8333, 0.3333, 0.5281], ["C", 0.0, 0.6667, 0.5281], ["C", 0.0, 0.1667, 0.5281], ["Si", 0.1667, 0.5, 0.4869], ["Si", 0.3333, 0.8333, 0.4869], ["Si", 0.1667, 1.0, 0.4869], ["Si", 0.3333, 0.3333, 0.4869], ["Si", 0.5, 0.6667, 0.4869], ["Si", 0.5, 0.1667, 0.4869], ["Si", 0.6667, 0.5, 0.4869], ["Si", 0.8333, 0.8333, 0.4869], ["Si", 0.6667, 1.0, 0.4869], ["Si", 0.8333, 0.3333, 0.4869], ["Si", 0.0, 0.6667, 0.4869], ["Si", 0.0, 0.1667, 0.4869], ["C", 0.1667, 0.6667, 0.4732], ["C", 0.3333, 0.0, 0.4732], ["C", 0.1667, 0.1667, 0.4732], ["C", 0.3333, 0.5, 0.4732], ["C", 0.5, 0.8333, 0.4732], ["C", 0.5, 0.3333, 0.4732], ["C", 0.6667, 0.6667, 0.4732], ["C", 0.8333, 0.0, 0.4732], ["C", 0.6667, 0.1667, 0.4732], ["C", 0.8333, 0.5, 0.4732], ["C", 0.0, 0.8333, 0.4732], ["C", 0.0, 0.3333, 0.4732], ["Si", 0.1667, 0.6667, 0.4321], ["Si", 0.3333, 0.0, 0.4321], ["Si", 0.1667, 0.1667, 0.4321], ["Si", 0.3333, 0.5, 0.4321], ["Si", 0.5, 0.8333, 0.4321], ["Si", 0.5, 0.3333, 0.4321], ["Si", 0.6667, 0.6667, 0.4321], ["Si", 0.8333, 0.0, 0.4321], ["Si", 0.6667, 0.1667, 0.4321], ["Si", 0.8333, 0.5, 0.4321], ["Si", 0.0, 0.8333, 0.4321], ["Si", 0.0, 0.3333, 0.4321], ["C", 1.0, 0.5, 0.4185], ["C", 0.1667, 0.8333, 0.4185], ["C", 0.0, 0.0, 0.4185], ["C", 0.1667, 0.3333, 0.4185], ["C", 0.3333, 0.6667, 0.4185], ["C", 0.3333, 0.1667, 0.4185], ["C", 0.5, 0.5, 0.4185], ["C", 0.6667, 0.8333, 0.4185], ["C", 0.5, 1.0, 0.4185], ["C", 0.6667, 0.3333, 0.4185], ["C", 0.8333, 0.6667, 0.4185], ["C", 0.8333, 0.1667, 0.4185], ["Si", 1.0, 0.5, 0.3773], ["Si", 0.1667, 0.8333, 0.3773], ["Si", 0.0, 0.0, 0.3773], ["Si", 0.1667, 0.3333, 0.3773], ["Si", 0.3333, 0.6667, 0.3773], ["Si", 0.3333, 0.1667, 0.3773], ["Si", 0.5, 0.5, 0.3773], ["Si", 0.6667, 0.8333, 0.3773], ["Si", 0.5, 1.0, 0.3773], ["Si", 0.6667, 0.3333, 0.3773], ["Si", 0.8333, 0.6667, 0.3773], ["Si", 0.8333, 0.1667, 0.3773], ["C", 0.1667, 0.6667, 0.3636], ["C", 0.3333, 0.0, 0.3636], ["C", 0.1667, 0.1667, 0.3636], ["C", 0.3333, 0.5, 0.3636], ["C", 0.5, 0.8333, 0.3636], ["C", 0.5, 0.3333, 0.3636], ["C", 0.6667, 0.6667, 0.3636], ["C", 0.8333, 0.0, 0.3636], ["C", 0.6667, 0.1667, 0.3636], ["C", 0.8333, 0.5, 0.3636], ["C", 0.0, 0.8333, 0.3636], ["C", 0.0, 0.3333, 0.3636], ["H", 0.1667, 0.6667, 0.3403], ["H", 0.3333, 0.0, 0.3403], ["H", 0.1667, 0.1667, 0.3403], ["H", 0.3333, 0.5, 0.3403], ["H", 0.5, 0.8333, 0.3403], ["H", 0.5, 0.3333, 0.3403], ["H", 0.6667, 0.6667, 0.3403], ["H", 0.8333, 0.0, 0.3403], ["H", 0.6667, 0.1667, 0.3403], ["H", 0.8333, 0.5, 0.3403], ["H", 0.0, 0.8333, 0.3403], ["H", 0.0, 0.3333, 0.3403], ["Si", 0.0021, 0.5011, 0.0002], ["Si", 0.1685, 0.8317, 0.9998], ["Si", 0.0018, 0.9989, 0.9971], ["Si", 0.1665, 0.3336, 0.9995], ["Si", 0.3339, 0.6675, 0.0013], ["Si", 0.3343, 0.1682, 0.9991], ["Si", 0.5018, 0.5002, 0.0013], ["Si", 0.6657, 0.8324, 0.9998], ["Si", 0.5022, 0.999, 0.9994], ["Si", 0.6657, 0.3313, 0.0005], ["Si", 0.8337, 0.6668, 0.001], ["Si", 0.8362, 0.1695, 0.0002], ["C", 0.1672, 0.6666, 0.0143], ["C", 0.335, 0.0005, 0.0125], ["C", 0.1661, 0.1655, 0.0124], ["C", 0.3345, 0.4995, 0.0136], ["C", 0.5011, 0.8338, 0.014], ["C", 0.5007, 0.3333, 0.014], ["C", 0.6677, 0.6672, 0.0141], ["C", 0.8354, 0.0007, 0.0119], ["C", 0.6681, 0.1663, 0.0136], ["C", 0.8332, 0.4994, 0.0132], ["C", 0.0016, 0.8339, 0.013], ["C", 0.0011, 0.3342, 0.014], ["Si", 0.1665, 0.6666, 0.055], ["Si", 0.3336, 1.0, 0.0542], ["Si", 0.166, 0.1659, 0.054], ["Si", 0.3333, 0.4995, 0.0548], ["Si", 0.5002, 0.8336, 0.0548], ["Si", 0.4999, 0.3331, 0.0549], ["Si", 0.6667, 0.6668, 0.055], ["Si", 0.8342, 0.0003, 0.054], ["Si", 0.6668, 0.1664, 0.0547], ["Si", 0.8332, 0.4997, 0.0547], ["Si", 0.0006, 0.834, 0.0544], ["Si", 0.0002, 0.3334, 0.0548], ["C", 0.1667, 0.5, 0.0684], ["C", 0.3333, 0.8333, 0.0684], ["C", 0.1667, 1.0, 0.0684], ["C", 0.3333, 0.3333, 0.0684], ["C", 0.5, 0.6667, 0.0684], ["C", 0.5, 0.1667, 0.0684], ["C", 0.6667, 0.5, 0.0684], ["C", 0.8333, 0.8333, 0.0684], ["C", 0.6667, 1.0, 0.0684], ["C", 0.8333, 0.3333, 0.0684], ["C", 0.0, 0.6667, 0.0684], ["C", 0.0, 0.1667, 0.0684], ["Si", 0.1667, 0.5, 0.1096], ["Si", 0.3333, 0.8333, 0.1096], ["Si", 0.1667, 1.0, 0.1096], ["Si", 0.3333, 0.3333, 0.1096], ["Si", 0.5, 0.6667, 0.1096], ["Si", 0.5, 0.1667, 0.1096], ["Si", 0.6667, 0.5, 0.1096], ["Si", 0.8333, 0.8333, 0.1096], ["Si", 0.6667, 1.0, 0.1096], ["Si", 0.8333, 0.3333, 0.1096], ["Si", 0.0, 0.6667, 0.1096], ["Si", 0.0, 0.1667, 0.1096], ["C", 0.1667, 0.6667, 0.1233], ["C", 0.3333, 0.0, 0.1233], ["C", 0.1667, 0.1667, 0.1233], ["C", 0.3333, 0.5, 0.1233], ["C", 0.5, 0.8333, 0.1233], ["C", 0.5, 0.3333, 0.1233], ["C", 0.6667, 0.6667, 0.1233], ["C", 0.8333, 0.0, 0.1233], ["C", 0.6667, 0.1667, 0.1233], ["C", 0.8333, 0.5, 0.1233], ["C", 0.0, 0.8333, 0.1233], ["C", 0.0, 0.3333, 0.1233], ["Si", 0.1667, 0.6667, 0.1644], ["Si", 0.3333, 0.0, 0.1644], ["Si", 0.1667, 0.1667, 0.1644], ["Si", 0.3333, 0.5, 0.1644], ["Si", 0.5, 0.8333, 0.1644], ["Si", 0.5, 0.3333, 0.1644], ["Si", 0.6667, 0.6667, 0.1644], ["Si", 0.8333, 0.0, 0.1644], ["Si", 0.6667, 0.1667, 0.1644], ["Si", 0.8333, 0.5, 0.1644], ["Si", 0.0, 0.8333, 0.1644], ["Si", 0.0, 0.3333, 0.1644], ["C", 1.0, 0.5, 0.178], ["C", 0.1667, 0.8333, 0.178], ["C", 0.0, 0.0, 0.178], ["C", 0.1667, 0.3333, 0.178], ["C", 0.3333, 0.6667, 0.178], ["C", 0.3333, 0.1667, 0.178], ["C", 0.5, 0.5, 0.178], ["C", 0.6667, 0.8333, 0.178], ["C", 0.5, 1.0, 0.178], ["C", 0.6667, 0.3333, 0.178], ["C", 0.8333, 0.6667, 0.178], ["C", 0.8333, 0.1667, 0.178], ["Si", 1.0, 0.5, 0.2192], ["Si", 0.1667, 0.8333, 0.2192], ["Si", 0.0, 0.0, 0.2192], ["Si", 0.1667, 0.3333, 0.2192], ["Si", 0.3333, 0.6667, 0.2192], ["Si", 0.3333, 0.1667, 0.2192], ["Si", 0.5, 0.5, 0.2192], ["Si", 0.6667, 0.8333, 0.2192], ["Si", 0.5, 1.0, 0.2192], ["Si", 0.6667, 0.3333, 0.2192], ["Si", 0.8333, 0.6667, 0.2192], ["Si", 0.8333, 0.1667, 0.2192], ["C", 0.1667, 0.6667, 0.233], ["C", 0.3333, 0.0, 0.233], ["C", 0.1667, 0.1667, 0.233], ["C", 0.3333, 0.5, 0.233], ["C", 0.5, 0.8333, 0.233], ["C", 0.5, 0.3333, 0.233], ["C", 0.6667, 0.6667, 0.233], ["C", 0.8333, 0.0, 0.233], ["C", 0.6667, 0.1667, 0.233], ["C", 0.8333, 0.5, 0.233], ["C", 0.0, 0.8333, 0.233], ["C", 0.0, 0.3333, 0.233], ["H", 0.1667, 0.6667, 0.2563], ["H", 0.3333, 0.0, 0.2563], ["H", 0.1667, 0.1667, 0.2563], ["H", 0.3333, 0.5, 0.2563], ["H", 0.5, 0.8333, 0.2563], ["H", 0.5, 0.3333, 0.2563], ["H", 0.6667, 0.6667, 0.2563], ["H", 0.8333, 0.0, 0.2563], ["H", 0.6667, 0.1667, 0.2563], ["H", 0.8333, 0.5, 0.2563], ["H", 0.0, 0.8333, 0.2563], ["H", 0.0, 0.3333, 0.2563], ["Sn", 0.4977, 0.3096, 0.659], ["O", 0.1622, 0.1112, 0.795], ["O", 0.6647, 0.5071, 0.917], ["O", 0.8768, 0.39, 0.6881], ["Sn", 0.6669, 0.6797, 0.9385], ["O", 0.7564, 0.999, 0.7686], ["O", 0.3434, 0.0147, 0.7823], ["Sn", 0.0261, 0.3693, 0.9389], ["Sn", 0.9768, 0.0287, 0.7706], ["O", 0.9502, 0.6851, 0.6897], ["O", 0.3424, 0.1821, 0.9638], ["O", 0.3205, 0.3258, 0.6826], ["O", 0.8422, 0.1671, 0.6325], ["O", 0.5049, 0.9935, 0.6318], ["O", 0.5666, 0.2948, 0.7544], ["O", 0.4885, 0.647, 0.916], ["Sn", 0.8318, 0.9998, 0.6581], ["O", 0.4961, 0.0603, 0.8636], ["O", 0.8464, 0.822, 0.9162], ["O", 0.5153, 0.998, 0.9638], ["O", 0.9608, 0.4912, 0.8559], ["O", 0.9835, 0.9846, 0.6325], ["O", 0.3399, 0.1688, 0.6331], ["O", 0.6899, 0.592, 0.7447], ["O", 0.0142, 0.1396, 0.7347], ["O", 0.8191, 0.1707, 0.8524], ["Sn", 0.4119, 0.048, 0.8235], ["O", 0.0023, 0.5037, 0.9646], ["Sn", 0.8846, 0.6458, 0.7648], ["O", 0.2684, 0.1108, 0.7327], ["O", 0.6057, 0.9017, 0.8331], ["O", 0.0833, 0.7, 0.7831], ["O", 0.1585, 0.3356, 0.9643], ["Sn", 0.7722, 0.0747, 0.8099], ["Sn", 0.1503, 0.1593, 0.7037], ["O", 0.6637, 0.9666, 0.6849], ["Sn", 0.0735, 0.6588, 0.8263], ["O", 0.009, 0.79, 0.8387], ["Sn", 0.0096, 0.7957, 0.9385], ["O", 0.515, 0.1785, 0.9163], ["O", 0.3499, 0.6625, 0.6321], ["Hf", 0.2894, 0.8152, 0.7669], ["O", 0.9479, 0.8455, 0.7546], ["Hf", 0.328, 0.9823, 0.7041], ["O", 0.4136, 0.6468, 0.8642], ["O", 0.7326, 0.1846, 0.7278], ["O", 0.9648, 0.024, 0.869], ["Hf", 0.0323, 0.3462, 0.8423], ["O", 0.6585, 0.8224, 0.9644], ["O", 0.6518, 0.3157, 0.9643], ["Hf", 0.3359, 0.0416, 0.8941], ["Hf", 0.6768, 0.6663, 0.7013], ["Sn", 0.9862, 0.0369, 0.9121], ["O", 0.0021, 0.9815, 0.961], ["Sn", 0.5137, 0.6033, 0.7643], ["O", 0.5899, 0.7512, 0.7311], ["Sn", 0.493, 0.3341, 0.9387], ["O", 0.6355, 0.1624, 0.8096], ["O", 0.9971, 0.4948, 0.6317], ["O", 0.8416, 0.1867, 0.9636], ["O", 0.4558, 0.2632, 0.8129], ["O", 0.3951, 0.7104, 0.7768], ["Hf", 0.6856, 0.334, 0.7198], ["O", 0.476, 0.4727, 0.6332], ["Sn", 0.6679, 0.1545, 0.939], ["Sn", 0.9825, 0.3444, 0.6585], ["O", 0.8288, 0.5335, 0.8026], ["O", 0.8302, 0.6715, 0.9647], ["Sn", 0.0624, 0.9959, 0.8359], ["O", 0.1608, 0.4962, 0.6834], ["O", 0.3332, 0.8637, 0.9053], ["O", 0.9662, 0.2516, 0.804], ["O", 0.6654, 0.8515, 0.6321], ["O", 0.157, 0.8315, 0.6321], ["Sn", 0.4908, 0.8386, 0.6577], ["O", 0.1964, 0.3376, 0.8576], ["O", 0.9946, 0.1739, 0.6782], ["O", 0.5038, 0.6601, 0.6781], ["O", 0.1773, 0.5429, 0.8226], ["O", 0.9906, 0.6541, 0.9085], ["O", 0.1983, 0.5215, 0.912], ["O", 0.6677, 0.4009, 0.8616], ["O", 0.6574, 0.3332, 0.6329], ["Sn", 0.6491, 0.0098, 0.8709], ["O", 0.4514, 0.949, 0.7365], ["Sn", 0.3654, 0.2209, 0.7702], ["O", 0.6253, 0.4633, 0.6898], ["Sn", 0.3272, 0.4934, 0.6598], ["O", 0.8897, 0.9631, 0.8111], ["O", 0.3288, 0.6622, 0.9663], ["Sn", 0.6676, 0.3644, 0.8201], ["O", 0.5176, 0.5031, 0.9648], ["O", 0.1677, 0.8223, 0.9641], ["O", 0.2619, 0.0492, 0.8521], ["O", 0.1825, 0.7553, 0.7286], ["O", 0.3586, 0.3118, 0.9055], ["Hf", 0.6481, 0.9807, 0.7305], ["Sn", 0.3537, 0.7208, 0.927], ["O", 0.8305, 0.3302, 0.9154], ["Sn", 0.0418, 0.5802, 0.7048], ["O", 0.3131, 0.822, 0.8207], ["Sn", 0.331, 0.4663, 0.8881], ["O", 0.1544, 0.9899, 0.6839], ["O", 0.5005, 0.1754, 0.6911], ["O", 0.0171, 0.229, 0.9099], ["O", 0.837, 0.8429, 0.6815], ["O", 0.3601, 0.4008, 0.7585], ["O", 0.1605, 0.3532, 0.6327], ["O", 0.1411, 0.9784, 0.9126], ["O", 0.8893, 0.503, 0.7377], ["Sn", 0.8217, 0.4864, 0.8917], ["O", 0.5416, 0.6166, 0.8068], ["Sn", 0.002, 0.8213, 0.6572], ["Sn", 0.4102, 0.6866, 0.8227], ["O", 0.6682, 0.9977, 0.9122], ["O", 0.8365, 0.6792, 0.6324], ["O", 0.3374, 0.8382, 0.6804]]}, "definitions": "The barrier for holes is the channel's valence edge less the insulator's, and that for electrons is the insulator's conduction edge less the channel's. By our own rule, the glass's valence edge passes over one filled level for every 20 anions, which in oxides usually puts it 0.2 to 0.7 eV under the highest, and with nitrogen can put it further. Its conduction edge passes over up to as many empty levels that are spread over fewer than ten atoms.", "run_times": ["r²SCAN and HSE06 on the channel's crystal (8 atoms): 8 s on 16 vCPUs (Intel Xeon).", "melt, quench and vibrations of the glass with PET-MAD, 6 runs (105 atoms): 2,421 to 2,535 s each on 4 vCPUs (AMD EPYC).", "r²SCAN relaxation of the glass in the DFT code, 6 runs (105 atoms): 154 to 639 s each on 16 vCPUs (AMD EPYC, Intel Xeon).", "levels of the glass in the DFT code, once with HSE06 and twice with dielectric-dependent PBE0, 6 runs (105 atoms): 308 to 719 s each on 16 vCPUs (AMD EPYC, Intel Xeon).", "melt and quench of the insulator on the channel with PET-MAD, 10 runs (285 atoms): 1,310 to 2,521 s each on 16 vCPUs (AMD EPYC).", "r²SCAN relaxation of the stack in the DFT code, 10 runs (381 atoms): 249 to 688 s each on 16 vCPUs (AMD EPYC, Intel Xeon)."]}